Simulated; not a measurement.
{"formula": "Y2Sc2Rh", "space_group": "C2/c", "property": "orbital make-up of the electronic states", "method": {"name": "r²SCAN, with Löwdin's projections of the states", "program": "our DFT code", "known_error": "In our tests on 61 crystals, our DFT code and VASP agreed within 0.05 eV on a centre and 1 point on a share nine times in ten, but another choice of orbitals often changes a share by 10 to 60% of itself, and typically moves a centre by 0.1 eV, or by 0.3 for an early metal's d and 0.7 for a metal's p."}, "notes": ["Our DFT code projects the states on free atoms' orbitals, made orthogonal by Löwdin's method, and our own script averages over energy, so counts and shares are approximate.", "A shell's centre is the mean energy of the middle 80% of its filled states, over all its element's atoms, and its marks are the means around their 10% and 90% points. Its count includes its share of the bonds, so a formally empty shell has one too.", "Energies are from the Fermi level, and states are counted down to −12 eV, or −17 for Y 4d and Sc 3d. A shell may have gaps between its marks, so its centre is a mean and needn't be a level. Weight in a distant band can pull a mark far out, and the centre too.", "Densities of states are of both spins, and are converged to about 5%, except beside narrow peaks and in dips. Those at the Fermi level are averaged over about 0.1 eV, so beside a steep edge they take in its tail.", "The rest of the states lies in shells that aren't named, such as most elements' outer s, or in no orbital, as between the atoms. Most metals' empty p shells aren't projected on, so their neighbours' counts and shares take in part of that weight.", "The d shells of Y and Sc are wide enough to take in part of the neighbours' states, so their weight in the filled states and at the Fermi level can be too high."], "caution": "The crystal's structure or ground state is in some doubt; see the notes after the results.", "values": {"filled_shells": {"Y 4d": {"electrons_per_atom": 2.1, "centre_eV": -1.23, "lower_mark_eV": -3.1, "upper_mark_eV": -0.2}, "Sc 3d": {"electrons_per_atom": 1.7, "centre_eV": -1.51, "lower_mark_eV": -3.3, "upper_mark_eV": -0.2}, "Rh 4d": {"electrons_per_atom": 8.4, "centre_eV": -3.03, "lower_mark_eV": -3.5, "upper_mark_eV": -2.4}}, "states_at_the_fermi_level_per_eV_per_atom": 0.96, "mean_states_per_eV_per_atom_in_ranges_from_the_fermi_level": {"−1.5 to 0 eV": 0.85, "−0.3 to 0 eV": 1.01, "0 to 0.3 eV": 0.94, "0 to 1.5 eV": 1.22}, "shares_at_the_fermi_level_percent": {"Y 4d": 45, "Sc 3d": 35, "Rh 4d": 4, "the rest": 16}, "states_at_the_fermi_level_per_eV_per_atom_of_its_element": {"Y 4d": 1.09, "Sc 3d": 0.84, "Rh 4d": 0.18}}, "structure": {"cell": {"a": 11.917, "b": 6.83, "c": 6.603, "beta": 107.52}, "sites": [["Y", "8f", 0.1463, 0.1004, 0.0874], ["Sc", "8f", 0.1157, 0.3886, 0.4824], ["Rh", "4e", 0, 0.6793, 0.25]], "relaxed_in": "r²SCAN", "starting_structure": "a calculated one from the Alexandria database"}, "ground_state": {"method": "r²SCAN", "program": "our DFT code", "energy_above_hull_meV_per_atom": 79, "magnetic_order": "ferromagnetic"}, "notes_on_the_results": {"notes": ["Within 1.5 eV of the Fermi level the density of states, per eV and atom and averaged over about 0.1 eV, is highest (1.61) at the upper end of that range. Within 1.5 eV of the Fermi level it is lowest (0.61) at the lower end of that range.", "The remaining notes are on the crystal's structure and ground state.", "DFT often gives a metal weak moments that the real one lacks, so this one's may not be real."]}, "run_times": {"this_property": ["Our DFT code, r²SCAN single point with density of states (10 atoms, 6×6×6 k-mesh, 1,584-point k-mesh for the density of states, spin-polarised): 1.8 min on 16 vCPUs (AMD EPYC)."]}}